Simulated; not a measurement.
{"formula": "TiF4", "space_group": "P-1", "property": "electronic permittivity and Born charges", "method": {"name": "HSE06 perturbation theory, with the ions held, on the structure from r²SCAN+rVV10", "program": "dft", "known_error": "In our tests of HSE06 on 19 crystals without moments, the electronic permittivity was typically 2% from the measured one, and at worst 35% too low."}, "notes": ["The indices and the reflectance, at normal incidence, hold well below the gap and above the vibrations, and the polarisability is by Clausius and Mossotti's relation. A single permittivity is a mean over directions, and the single index and the reflectance follow from the mean electronic permittivity. The principal indices are listed lowest first, and the birefringence is their spread.", "Tensors have x along a and y in the plane of a and b, and a Born tensor is that of the atom at its site's listed position, with a row for each direction of the field. An element's sites are numbered in the structure's order.", "The structure's stability wasn't tested in HSE06.", "The remaining notes are on the crystal's structure and ground state.", "The gap of a halide in r²SCAN+rVV10 is typically 25 to 35% too narrow, by our tests."], "caution": "The crystal's structure or ground state is in some doubt; see the notes after the results.", "structure": {"cell": {"a": 4.853, "b": 5.368, "c": 5.739, "alpha": 105.66, "beta": 90.09, "gamma": 115.89}, "sites": [["Ti", "2i", 0.2471, 0.493, 0.3168], ["F", "2i", 0.171, 0.7188, 0.6539], ["F", "2i", 0.218, 0.7438, 0.192], ["F", "2i", 0.2835, 0.2518, 0.0626], ["F", "2i", 0.3303, 0.2854, 0.5469]], "relaxed_in": "r²SCAN+rVV10", "starting_structure": "a calculated one from the Alexandria database"}, "values": {"electronic_permittivity": 2.32, "refractive_index": 1.52, "principal_refractive_indices": [1.468, 1.525, 1.571], "birefringence": 0.104, "reflectance_below_the_gap": 0.043, "electronic_polarisability_Å3_per_formula_unit": 4.67, "electronic_permittivity_tensor": [[2.45, -0.06, -0.03], [-0.06, 2.18, -0.05], [-0.03, -0.05, 2.31]], "born_charges_e": [{"site": "Ti", "mean": 4.04, "tensor": [[4.67, -0.27, -0.14], [-0.2, 3.41, -0.21], [-0.1, -0.22, 4.03]]}, {"site": "F1", "mean": -1.11, "tensor": [[-1.59, -0.38, 0.56], [-0.38, -0.73, 0.03], [0.48, 0.04, -0.99]]}, {"site": "F2", "mean": -0.91, "tensor": [[-0.76, 0.43, -0.21], [0.42, -1.23, 0.4], [-0.24, 0.44, -0.73]]}, {"site": "F3", "mean": -0.92, "tensor": [[-0.75, 0.24, 0.44], [0.19, -0.64, -0.34], [0.45, -0.4, -1.36]]}, {"site": "F4", "mean": -1.11, "tensor": [[-1.57, -0.02, -0.65], [-0.03, -0.81, 0.12], [-0.58, 0.14, -0.95]]}]}, "ground_state": {"method": "r²SCAN+rVV10", "program": "dft", "energy_above_hull_meV_per_atom": 31, "magnetic_order": "none"}, "notes_on_the_results": {"notes": ["The remaining notes are on the crystal's structure and ground state.", "The crystal lies 31 meV per atom above another structure of this formula, one from our own calculations in space group P-42_1m.", "Another structure of this formula, one from the Materials Project in space group Pnma, lies 22 meV per atom below the crystal."]}, "run_times": {"this_property": ["HSE06 single point (10 atoms, 3×3×3 k-mesh): 9 s on 16 vCPUs (Intel Xeon).", "HSE06 DFPT permittivity and Born charges with their ground state (10 atoms, 3×3×3 k-mesh, further k-points of its own for the field's response): 15 s on 16 vCPUs (AMD EPYC).", "Together these used 6.4 vCPU-minutes."]}}